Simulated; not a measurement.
{"formula": "Ag3NbO4", "space_group": "C2/c", "property": "band gap under pressure", "method": {"name": "r²SCAN, from cells of slightly less and more volume with the shape and atoms relaxed, at 0 K", "program": "dft", "known_error": "In our tests of r²SCAN on nine mostly stiff crystals without moments, the gap's dE/d ln V was on average 1.0 eV from the measured one and its dE/dP 7 meV per GPa, though a soft crystal's error per GPa can be many times that."}, "notes": ["The remaining notes are on the crystal's structure and ground state.", "r²SCAN puts Cu's and Ag's filled d levels too high, so such a compound's gap is typically 0.8 to 1.5 eV too narrow, and can close."], "structure": {"cell": {"a": 10.09, "b": 5.09, "c": 10.668, "beta": 115.73}, "sites": [["Ag", "4a", 0, 0, 0], ["Ag", "8f", 0.2307, 0.4532, 0.0878], ["Nb", "4e", 0, 0.5197, 0.25], ["O", "8f", 0.0869, 0.309, 0.4088], ["O", "8f", 0.1386, 0.2702, 0.7286]], "relaxed_in": "r²SCAN", "starting_structure": "a calculated one from the Open Quantum Materials Database"}, "values": {"gap_slope_with_pressure_meV_per_GPa": -54.3, "gap_slope_with_log_volume_eV": 2.69, "least_direct_gap_slope_with_log_volume_eV": 1.47, "hydrostatic_bulk_modulus_GPa": 49.5}, "ground_state": {"method": "r²SCAN", "program": "dft", "energy_above_hull_meV_per_atom": 54, "band_gap_eV": 1.25, "magnetic_order": "none"}, "notes_on_the_results": {"notes": ["With 2% less and more volume (steps of 0.02 in ln V), and the shape and atoms relaxed, the pressure changes by +1.04 and −0.95 GPa, which is a bulk modulus of 49.5 GPa. Each 1% of volume changes a by 1.14%, b by −0.07% and c by 0.15%, and the angles too.", "The r²SCAN gap changes by −52 meV when squeezed and by +56 meV when stretched, so dE/d ln V is 2.69 eV and dE/dP is −54.3 meV per GPa.", "The least direct gap changes by −26 meV when squeezed and by +33 meV when stretched, so its dE/d ln V is 1.47 eV and its dE/dP is −29.6 meV per GPa."]}, "run_times": {"this_property": ["r²SCAN relaxation in a fixed cell, 7 runs (16 atoms, 192 k-points): from 14 s (2 steps) to 60 s (6 steps) on 16 vCPUs (Intel Xeon), summing to 4.4 min.", "r²SCAN single point with band energies, 3 runs (16 atoms, 50 k-points, bands at 52 k-points): 10 to 15 s each on 16 vCPUs (Intel Xeon), summing to 36 s.", "Together these used 79 vCPU-minutes."]}}